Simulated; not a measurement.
{"material": "amorphous SiO₂/largely crystalline HfO₂ with an oxide layer of 50% Pr and 50% Zr", "family": "dipole layers between amorphous silica and largely crystalline hafnia", "design": {"dopant": "Zr", "codopant": "Pr", "share": 50}, "added_cations_1e14_per_cm2": {"Pr": 3.63, "Zr": 3.63}, "method": "Learned potentials made this structure. NEP89 quenched the two films, and PET-MAD relaxed them, and then, with every mass set to 25 u, melted the middle of the stack at 5000 K, held it at 3200 K for 4.5 ps, cooled it to 1400 K in 9 ps and then to 100 K, and relaxed it. r²SCAN in our DFT code at 500 eV (PAW, Γ point, dipole correction) then relaxed it for up to 12 steps, towards 0.12 eV/Å. Atoms tagged 0 stayed where the potentials put them, and those tagged 2 moved as one body. The undoped stacks' and crystalline oxides' values were calculated beforehand in our DFT code, with the same PAW files. A threshold shift is the vacuum step of a blank, which is the same stack with a layer of HfO₂, less this stack's. The learned potential is poor for open 4f shells, so it melted La in place of Pr, and only the DFT relaxation tells the two apart. There Pr is trivalent, with its 4f electrons held in the core, so their levels are left out of the gap.", "check_against_measurements": "This method missed its check: for six elements, differences between mean shifts were 0.32 V off, where 0.25 was allowed and predicting no change gives 0.44. That supports a large change's direction, and not its size. The other quantities are unchecked. No measured shift was compared for Pr. No measured shift was compared for Zr.", "limits": "There is no silicon channel, gate metal or fixed charge, and the layer was put at the interface by hand. The potentials have no explicit long-range electrostatics. PET-MAD's energies favour large dipoles more than r²SCAN's do, so it probably exaggerates differences between layers. The slab's free faces can set its gap. The melt's height is fixed by an assumed volume for each oxide, which the added thickness mostly repeats.", "note": "This is one small glass. Its step scatters from glass to glass by 0.6 to 1.2 V, depending on the layer, so only the mean of many is a prediction. A state's shares are as our DFT code divides it among the atoms, and another division would give other shares.", "caution": "Some of these results are doubtful; see the notes after them.", "zero_of_the_shifts": "The blank only adds HfO₂ to HfO₂, which should shift nothing, yet its vacuum step lies 0.26 ± 0.05 V from that of the stack with no layer, for an unknown cause. So the zero of these shifts is unsure by about that much, and those from the blank were mostly more negative than the measured ones.", "threshold_shift_of_all_cells_V": {"mean": -0.477, "standard_error": 0.066, "cells": 127, "mean_from_the_stack_with_no_layer": -0.214}, "r2SCAN": {"vacuum_step_hafnia_less_silica_eV": -0.169, "slab_gap_eV": 4.071, "highest_filled_state_shares": {"O": 0.95, "Si": 0.0, "Hf": 0.05, "Zr": 0.0, "Pr": 0.0}, "lowest_empty_state_shares": {"O": 0.44, "Si": 0.03, "Hf": 0.08, "Zr": 0.33, "Pr": 0.12}, "threshold_shift_V": -1.402, "largest_force_left_eV_per_angstrom": 0.114, "dopants": {"Pr": {"effective_coordination_number": 5.52, "oxygen_bond_angstrom": 2.414, "share_of_its_oxygens_on_Si": 0.48, "share_of_its_oxygens_on_Hf": 0.74}, "Zr": {"effective_coordination_number": 4.95, "oxygen_bond_angstrom": 2.063, "share_of_its_oxygens_on_Si": 0.17, "share_of_its_oxygens_on_Hf": 0.78}}, "Si_O_Si_bridges": 42, "oxygens_on_one_Si": 12, "O_O_bonds": 0}, "structure_from_the_learned_potentials": {"cell_angstrom": [10.5, 10.5, 29.0], "elements": "O Si Si O O Si Si O O Si O O O O O O Si Si O O O O O Si O O O O O Si O O Si Si Si O O O O O Si O Si O O Si O Si O O O O O O Si Si Si O Si O Si O O O O O Si Si Si O O O O O O O Hf O O Hf Hf O Hf O Hf O O Hf O O O Hf O O Hf O Hf O O Hf O O O O Hf O O O Hf Hf O O O Hf O Hf O Hf O O O Hf O Hf O Hf O O O Hf O O Hf O O Hf O Hf O O O Hf O O Zr O O Zr Pr O Pr O O O Zr O Pr O O Zr O O O O Pr O", "tags": "0111011010010010000011001111000001011000110100110100011000110100110110001221211212112121121222211112112222122112222121112112211212111221221121221111111111111111111111", "positions_angstrom": [[3.617, 1.126, 7.371], [0.1, 4.924, 12.261], [6.747, 4.705, 10.89], [7.983, 0.753, 10.233], [2.63, 7.328, 5.544], [8.796, 8.039, 12.449], [2.978, 1.053, 11.432], [6.095, 4.151, 5.781], [7.55, 7.402, 13.242], [1.507, 3.139, 6.167], [9.418, 0.23, 5.998], [2.145, 8.17, 10.119], [2.141, 4.634, 5.928], [0.182, 6.115, 5.99], [6.164, 3.308, 10.228], [10.441, 2.784, 5.834], [6.279, 2.517, 5.971], [1.749, 6.162, 6.32], [7.219, 9.412, 6.849], [8.988, 1.961, 7.921], [8.844, 9.673, 12.32], [0.407, 3.545, 11.465], [2.459, 2.173, 5.27], [8.832, 9.543, 6.95], [6.73, 0.692, 12.579], [4.612, 8.035, 11.177], [1.452, 1.336, 12.051], [2.613, 7.456, 12.777], [9.32, 8.074, 6.554], [2.61, 7.685, 8.639], [4.846, 8.746, 6.311], [6.202, 2.205, 7.57], [6.778, 5.261, 6.771], [8.112, 0.563, 11.854], [9.443, 6.507, 6.926], [0.126, 5.944, 10.995], [6.438, 4.679, 12.476], [1.699, 2.822, 7.762], [9.465, 6.393, 8.557], [7.808, 2.2, 5.519], [0.127, 2.001, 11.386], [5.988, 6.048, 10.385], [3.26, 8.761, 6.087], [10.484, 1.358, 9.923], [5.09, 1.649, 5.254], [9.194, 1.832, 6.296], [2.933, 1.55, 9.871], [3.034, 8.344, 11.513], [9.324, 9.931, 8.449], [8.694, 7.551, 10.882], [3.969, 6.852, 8.953], [2.619, 8.9, 7.565], [6.53, 4.688, 8.271], [8.304, 4.931, 10.468], [3.082, 2.181, 15.52], [3.077, 2.262, 8.398], [6.088, 8.315, 7.217], [6.265, 6.781, 6.727], [9.265, 6.218, 10.152], [1.281, 5.14, 13.351], [3.602, 1.123, 5.74], [4.111, 1.72, 12.304], [8.343, 5.433, 6.427], [1.749, 6.509, 7.927], [1.406, 8.657, 15.39], [6.19, 1.98, 15.126], [5.746, 3.326, 8.648], [9.158, 0.887, 9.121], [5.215, 7.326, 9.856], [5.972, 8.356, 8.85], [3.092, 10.142, 5.237], [4.138, 3.494, 8.498], [6.75, 9.761, 20.103], [0.249, 7.984, 21.739], [0.297, 9.735, 23.694], [9.556, 3.785, 17.625], [1.663, 9.733, 22.219], [4.204, 6.299, 19.302], [4.321, 4.411, 17.548], [6.912, 2.726, 22.238], [0.457, 7.881, 19.52], [5.501, 0.981, 21.749], [0.972, 6.856, 14.697], [4.254, 2.682, 19.536], [9.504, 4.478, 23.33], [1.756, 4.679, 18.181], [8.356, 9.731, 23.76], [0.238, 4.538, 19.564], [6.581, 6.199, 20.131], [8.023, 4.476, 21.951], [9.532, 2.84, 20.036], [6.912, 6.228, 22.237], [3.099, 9.731, 23.754], [8.358, 6.231, 23.759], [1.663, 2.732, 22.217], [6.899, 4.311, 17.955], [5.402, 7.944, 19.58], [1.814, 2.935, 16.148], [6.677, 1.128, 18.187], [6.915, 9.728, 22.233], [1.739, 1.058, 18.143], [7.563, 9.654, 16.29], [5.542, 2.727, 23.71], [5.496, 4.476, 21.751], [1.662, 6.233, 22.219], [2.778, 7.984, 21.935], [7.85, 4.154, 15.551], [8.026, 7.978, 21.946], [9.502, 7.98, 23.329], [5.469, 4.584, 19.512], [4.375, 7.782, 16.952], [5.498, 7.972, 21.751], [8.357, 2.726, 23.763], [9.504, 0.98, 23.328], [5.543, 6.225, 23.71], [3.097, 6.21, 17.494], [0.246, 4.482, 21.738], [5.339, 0.936, 19.652], [10.171, 5.927, 15.882], [2.684, 6.046, 15.467], [0.299, 2.733, 23.695], [2.72, 2.881, 18.204], [6.711, 2.832, 20.146], [4.245, 4.481, 23.332], [5.541, 9.729, 23.701], [7.487, 5.531, 14.046], [9.47, 8.765, 18.65], [2.78, 0.981, 21.933], [1.838, 7.718, 18.05], [4.245, 7.98, 23.332], [1.321, 6.161, 20.221], [9.587, 6.104, 18.893], [0.376, 1.051, 19.603], [2.776, 4.485, 21.936], [0.298, 6.231, 23.696], [7.884, 9.798, 18.22], [0.251, 0.986, 21.738], [4.246, 0.98, 23.33], [7.539, 6.724, 15.845], [1.534, 2.777, 20.014], [8.029, 0.979, 21.943], [8.64, 5.61, 17.169], [3.1, 2.732, 23.746], [3.1, 6.234, 23.751], [8.134, 2.612, 18.672], [9.259, 4.836, 13.184], [4.33, 9.769, 19.135], [6.221, 8.282, 15.994], [10.131, 3.218, 15.253], [9.259, 0.886, 18.411], [2.89, 9.701, 17.023], [4.0, 1.834, 16.861], [5.568, 5.322, 14.877], [10.233, 1.104, 15.027], [5.728, 3.657, 16.056], [5.185, 9.529, 14.754], [0.689, 10.171, 13.834], [3.963, 3.267, 14.686], [1.207, 9.728, 20.102], [5.219, 0.826, 13.886], [9.316, 1.631, 12.279], [6.683, 8.075, 18.088], [2.926, 0.77, 14.75], [10.175, 7.763, 13.287], [3.762, 5.291, 13.463], [2.99, 9.95, 11.78]]}, "structure_after_r2SCAN": {"cell_angstrom": [10.5, 10.5, 29.0], "elements": "O Si Si O O Si Si O O Si O O O O O O Si Si O O O O O Si O O O O O Si O O Si Si Si O O O O O Si O Si O O Si O Si O O O O O O Si Si Si O Si O Si O O O O O Si Si Si O O O O O O O Hf O O Hf Hf O Hf O Hf O O Hf O O O Hf O O Hf O Hf O O Hf O O O O Hf O O O Hf Hf O O O Hf O Hf O Hf O O O Hf O Hf O Hf O O O Hf O O Hf O O Hf O Hf O O O Hf O O Zr O O Zr Pr O Pr O O O Zr O Pr O O Zr O O O O Pr O", "tags": "0111011010010010000011001111000001011000110100110100011000110100110110001221211212112121121222211112112222122112222121112112211212111221221121221111111111111111111111", "positions_angstrom": [[3.617, 1.126, 7.371], [0.23, 5.034, 12.143], [6.74, 4.793, 10.888], [7.996, 0.849, 10.207], [2.63, 7.328, 5.544], [8.94, 8.248, 12.349], [2.933, 1.084, 11.413], [6.095, 4.151, 5.781], [7.664, 7.606, 13.094], [1.507, 3.139, 6.167], [9.418, 0.23, 5.998], [2.085, 8.178, 10.081], [2.141, 4.634, 5.928], [0.182, 6.115, 5.99], [6.179, 3.378, 10.23], [10.441, 2.784, 5.834], [6.279, 2.517, 5.971], [1.749, 6.162, 6.32], [7.219, 9.412, 6.849], [8.988, 1.961, 7.921], [9.0, 9.884, 12.265], [0.387, 3.713, 11.204], [2.459, 2.173, 5.27], [8.832, 9.543, 6.95], [6.815, 0.774, 12.578], [4.535, 8.262, 11.086], [1.486, 1.604, 12.07], [2.643, 7.488, 12.709], [9.32, 8.074, 6.554], [2.61, 7.685, 8.639], [4.846, 8.746, 6.311], [6.202, 2.205, 7.57], [6.778, 5.261, 6.771], [8.182, 0.731, 11.826], [9.443, 6.507, 6.926], [0.188, 6.119, 10.944], [6.499, 4.755, 12.477], [1.699, 2.822, 7.762], [9.465, 6.393, 8.557], [7.808, 2.2, 5.519], [0.159, 2.156, 11.302], [5.864, 6.108, 10.477], [3.26, 8.761, 6.087], [10.529, 1.35, 9.913], [5.09, 1.649, 5.254], [9.194, 1.832, 6.296], [2.889, 1.544, 9.843], [2.943, 8.44, 11.461], [9.324, 9.931, 8.449], [8.805, 7.769, 10.78], [3.969, 6.852, 8.953], [2.619, 8.9, 7.565], [6.53, 4.688, 8.271], [8.272, 5.131, 10.476], [3.242, 2.456, 15.304], [3.077, 2.262, 8.398], [6.088, 8.315, 7.217], [6.265, 6.781, 6.727], [9.295, 6.361, 10.148], [1.421, 5.137, 13.241], [3.602, 1.123, 5.74], [4.212, 1.601, 12.147], [8.343, 5.433, 6.427], [1.749, 6.509, 7.927], [1.622, 8.956, 15.197], [6.534, 2.31, 14.911], [5.746, 3.326, 8.648], [9.19, 0.894, 9.119], [5.17, 7.4, 9.873], [5.972, 8.356, 8.85], [3.092, 10.142, 5.237], [4.138, 3.494, 8.498], [7.114, 10.147, 19.8], [0.576, 8.363, 21.465], [0.624, 10.114, 23.42], [9.862, 4.24, 17.463], [1.99, 10.112, 21.945], [4.494, 6.619, 19.145], [4.602, 4.727, 17.37], [7.239, 3.105, 21.964], [0.755, 8.255, 19.247], [5.828, 1.36, 21.475], [1.251, 7.188, 14.494], [4.586, 2.997, 19.286], [9.831, 4.856, 23.056], [2.056, 5.032, 17.955], [8.683, 10.11, 23.485], [0.537, 4.925, 19.322], [6.909, 6.572, 19.842], [8.35, 4.855, 21.677], [9.867, 3.205, 19.81], [7.239, 6.606, 21.963], [3.426, 10.11, 23.479], [8.685, 6.61, 23.485], [1.99, 3.111, 21.942], [7.189, 4.673, 17.769], [5.704, 8.284, 19.262], [2.133, 3.404, 15.932], [7.006, 1.54, 17.876], [7.242, 10.107, 21.959], [2.087, 1.412, 17.864], [7.862, 9.977, 15.996], [5.869, 3.106, 23.436], [5.824, 4.855, 21.477], [1.989, 6.612, 21.945], [3.105, 8.363, 21.661], [8.126, 4.469, 15.453], [8.354, 8.357, 21.672], [9.829, 8.358, 23.055], [5.774, 4.948, 19.309], [4.761, 8.065, 16.937], [5.825, 8.351, 21.476], [8.684, 3.105, 23.489], [9.831, 1.359, 23.054], [5.87, 6.604, 23.436], [3.381, 6.54, 17.348], [0.574, 4.861, 21.464], [5.7, 1.286, 19.379], [10.413, 6.318, 15.714], [2.959, 6.356, 15.302], [0.626, 3.112, 23.421], [3.045, 3.243, 17.987], [7.04, 3.178, 19.894], [4.572, 4.86, 23.057], [5.869, 10.108, 23.426], [7.635, 5.73, 13.941], [9.851, 9.125, 18.206], [3.108, 1.36, 21.659], [2.166, 8.091, 17.802], [4.572, 8.359, 23.057], [1.652, 6.546, 19.94], [9.873, 6.52, 18.731], [0.731, 1.415, 19.335], [3.104, 4.864, 21.661], [0.625, 6.61, 23.422], [8.25, 10.181, 17.921], [0.578, 1.365, 21.463], [4.574, 1.358, 23.056], [7.743, 7.005, 15.629], [1.865, 3.15, 19.748], [8.356, 1.358, 21.669], [8.89, 6.039, 17.022], [3.427, 3.111, 23.472], [3.427, 6.613, 23.476], [8.474, 2.982, 18.454], [9.398, 5.0, 13.075], [4.68, 10.136, 18.839], [6.503, 8.603, 15.846], [10.428, 3.725, 15.134], [9.584, 1.25, 18.209], [3.251, 10.016, 16.72], [4.304, 2.176, 16.56], [5.757, 5.489, 14.826], [10.319, 1.569, 15.042], [6.051, 3.86, 15.994], [5.199, 9.944, 14.917], [0.626, 10.523, 13.863], [4.2, 3.269, 14.274], [1.509, 10.096, 19.831], [5.35, 1.161, 13.86], [9.341, 1.852, 12.206], [7.101, 8.405, 17.846], [2.885, 1.015, 14.685], [10.322, 7.981, 13.163], [3.952, 5.414, 13.402], [2.672, 10.004, 11.761]]}, "notes_on_the_results": {"known_limit": "Where our DFT code holds a lanthanide's 4f shell in the core, it uses pslibrary's PAW files with an added f projector. That projector was set by agreement with VASP, so a repeat in VASP isn't wholly independent. "}, "run_times": ["melt and quench of 2 cells with the learned potential PET-MAD, 64 runs (166 atoms): 2,256 to 5,454 s each on 4 vCPUs (AMD EPYC, Intel Xeon).", "r²SCAN relaxation in our DFT code, 128 runs (166 atoms): 138 to 1,035 s each on 16 vCPUs (AMD EPYC, Intel Xeon).", "HSE06 single point in our DFT code, 4 runs (166 atoms): 427 to 1,024 s each on 16 vCPUs (AMD EPYC, Intel Xeon)."]}